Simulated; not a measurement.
{"formula": "HfGaSn", "space_group": "Cmcm", "property": "plasma frequency and Fermi velocity", "method": {"name": "r²SCAN", "program": "The DFT code and BoltzTraP2 26.3.1", "known_error": "In our tests on 28 metals, its plasma frequencies missed the measured ones by 13% in the median and were mostly too high, most of all in the magnets Fe and FeSn, at 1.7 and 2.6 times the measured."}, "notes": ["BoltzTraP2 interpolated the bands from 735 irreducible k-points. The sums over the Fermi surface are at 300 K, without spin–orbit coupling. The plasma frequency is Drude's, unscreened. All electrons are taken to have one mean free path λ, which isn't calculated. Correlations that make electrons heavier are left out.", "The remaining notes are on the crystal's structure and ground state.", "r²SCAN puts grey tin, the reference for Sn, about 0.1 eV per atom too far below white tin, the metal (against the real difference in Mehl et al., arXiv:2010.07168). So a metal's formation energy can be about 0.1 eV too high for each Sn atom, as our fit to measured intermetallics also finds, with a wide scatter. That changes its energy above the hull only where elemental Sn is a competing phase."], "values": {"plasma_frequency_eV": 4.93, "rms_fermi_velocity_1e5_m_per_s": 6.52, "resistivity_times_mean_free_path_1e-16_ohm_m2": 14.2, "lowest_plasma_frequency_eV": 4.27, "highest_plasma_frequency_eV": 5.73, "resistivity_times_mean_free_path_along_best_axis_1e-16_ohm_m2": 10.7, "resistivity_times_mean_free_path_along_worst_axis_1e-16_ohm_m2": 17.2}, "structure": {"cell": {"a": 4.105, "b": 14.692, "c": 4}, "sites": [["Hf", "4c", 0, 0.0913, 0.25], ["Ga", "4c", 0, 0.4451, 0.25], ["Sn", "4c", 0, 0.7519, 0.25]], "relaxed_in": "r²SCAN", "starting_structure": "a calculated one from the Alexandria database"}, "ground_state": {"method": "r²SCAN", "program": "dft", "energy_above_hull_meV_per_atom": 72, "magnetic_order": "none"}, "notes_on_the_results": {"notes": ["The plasma frequency is 5.73 eV along c, 4.68 along a and 4.27 along b, with a root mean square of 4.93. On their own k-mesh, these sums have 0.44 states per eV and atom at the Fermi level.", "The resistivity times λ is 10.7 × 10⁻¹⁶ Ω m² along c, 16.5 along a and 17.2 along b, with a harmonic mean of 14.2."]}, "run_times": {"this_property": ["r²SCAN single point with band energies (6 atoms, 384 k-points, bands at 116 k-points): 19 s on 4 vCPUs (AMD EPYC).", "r²SCAN single point with band energies, 4 runs (6 atoms, 384 k-points): from 9 s (bands at 290 k-points) to 12 s (bands at 735 k-points) on 16 vCPUs (AMD EPYC), summing to 42 s.", "BoltzTraP2, band interpolation and Boltzmann transport, 3 runs (6 atoms, 4 bands): from 9 s (116 irreducible k-points) to 11 s (735 irreducible k-points) on 4 vCPUs (AMD EPYC), summing to 31 s.", "Together these used 15 vCPU-minutes."]}}